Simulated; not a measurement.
{"formula": "YInS3", "space_group": "R-3", "property": "refractive index and optical absorption", "method": {"name": "r²SCAN by independent particles, moved to HSE06's gap, without excitons, local fields, phonons or spin–orbit coupling", "program": "dft", "known_error": "In our tests on 54 crystals with direct gaps over 1.2 eV, it missed the refractive index measured below the gap by 3% on average, while Abbe numbers were about a quarter too high, and absorption near the edge was often only half the measured."}, "notes": ["The onsets share the error of HSE06's gap. In our tests on 150 semiconductors to which it gave 1 to 4 eV, HSE06 missed the measured gap by 0.3 eV on average, and was up to about 1 eV too narrow in ionic ones.", "Coordinates of k are in the reciprocal axes of the conventional cell.", "The remaining notes are on the crystal's structure and ground state.", "The gap in r²SCAN is typically 20 to 30% too narrow, by our tests."], "values": {"refractive_index_at_long_wavelengths": 2.51, "electronic_permittivity": 6.3, "refractive_index_at_589_nm": 2.69, "birefringence_at_long_wavelengths": 0.019, "birefringence_at_589_nm": 0.004, "abbe_number": 9.9, "onset_of_direct_absorption_at_1_per_μm_eV": 2.95, "onset_above_band_gap_eV": 0.15, "onset_of_direct_absorption_at_10_per_μm_eV": 3.36, "direct_absorption_at_589_nm_per_μm": 0, "efficiency_of_an_ideal_solar_cell_0.5_μm_thick_by_direct_absorption_percent": 4.7}, "structure": {"cell": {"a": 6.754, "c": 18.074}, "sites": [["Y", "6c", 0, 0, 0.1485], ["In", "6c", 0, 0, 0.35], ["S", "18f", 0.0102, 0.3089, 0.2522]], "relaxed_in": "r²SCAN", "starting_structure": "a calculated one from the Alexandria database"}, "ground_state": {"method": "r²SCAN", "program": "dft", "energy_above_hull_meV_per_atom": 47, "magnetic_order": "none"}, "notes_on_the_results": {"notes": ["Every transition is moved up by 0.56 eV, which makes the least direct gap 2.94 eV, as in HSE06. The band gap in HSE06 is 2.80 eV, and without phonons nothing is absorbed between the two.", "The transition across r²SCAN's least direct gap, at a point near k = (0.33, 0.29, 0.65), is weak: its Kane energy 2|p|²/m is 0.10 eV, as a mean over polarisations (0.00 across c and 0.28 along c). The first transition at that point whose mean Kane energy is 1 eV or more lies 0.86 eV higher.", "Some polarisation reaches 1 per μm at 2.94 eV, and at 3.07 eV all of them do, a spread of 0.13 eV. By axis, it is first reached at 3.07 eV across c and 2.94 eV along c.", "Up to 10 eV, the mean ε₂, smoothed by 0.1 eV, has peaks of 9.1 at 4.8 eV and 9.5 at 7.0 eV.", "Sunlight (AM1.5G) offers 3.1 mA/cm² above the band gap of 2.80 eV, of which a film 500 nm thick on a mirror, with no reflection at its front, absorbs 2.1 by direct transitions. With only the radiative loss of a perfect absorber with that gap, a film's efficiency would be 4.7%."]}, "run_times": {"this_property": ["HSE06 single point with band energies (10 atoms, 50 k-points, bands at 5 k-points): 20 s on 16 vCPUs (AMD EPYC).", "r²SCAN single point with independent-particle optics (10 atoms, 4×4×4 k-mesh, 97 bands, k·p interpolation between the k-points): 24 s on 4 vCPUs (AMD EPYC).", "r²SCAN single point with independent-particle optics (10 atoms, 4×4×4 k-mesh, 1 k-point for the optics, 28 empty bands): 9 s on 4 vCPUs (AMD EPYC).", "Together these used 7.5 vCPU-minutes."]}}